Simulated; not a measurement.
{"defect": "interstitial Zn", "place": "6.9 Å into the amorphous InGaZn₄O₇ from interface 2, amorphous InGaZn₄O₇ over amorphous Al₂O₃", "stack": "amorphous Al₂O₃ on amorphous InGaZn₄O₇", "series": ["interstitial Zn in a stack of amorphous Al₂O₃ on amorphous InGaZn₄O₇, by its depth at interface 1, amorphous InGaZn₄O₇ under amorphous Al₂O₃"], "model": "The clean cell has 273 atoms and is 11.0 × 11.0 Å in the plane. It repeats 14 Å of amorphous InGaZn₄O₇ and 11 Å of amorphous Al₂O₃, with no vacuum. The periodic stack has 14 Å of amorphous InGaZn₄O₇ and 11 Å of amorphous Al₂O₃, with two abrupt interfaces and no hydrogen. Both glasses were melted and quenched together, with walls to keep their cations from mixing, on the learned potential NEP89, and then annealed on the learned potential PET-MAD, while a restraint kept the layers from polarising along the normal. This one was chosen from 10 that r²SCAN relaxed, by their energies, gaps, built-in fields and odd coordinations. r²SCAN aged it by keeping whichever of 490 local disturbances lowered it, and relaxed its atoms and its period at a fixed area. The disorder of so small a cell leaves a built-in field of about 0.6 V/nm in the amorphous Al₂O₃, in r²SCAN. It is one model of many possible local structures.", "method": "Plane-wave PAW DFT in our DFT code, with waves that fade out about a cutoff of 510 eV and end at 561, the one k-point (¼, ¼, ¼) and 0.01 eV of Gaussian smearing. The meta-GGA r²SCAN and the screened hybrid HSE06 each relaxed all the atoms, at a fixed lattice. The learned potential PET-MAD, which knows no charge, relaxed 101 starts near this site and proposed 30 forms. Rough neutral single points, and then the relaxed states' orbitals, suggested which charges could be stable with the Fermi level between about -0.2 and 2.7 eV on HSE06's scale below. No charge past ±4 was tried, nor past ±2 in a cell that differs from the clean one only by an O atom or an added H. r²SCAN relaxed the likeliest forms, and some that were built by rule, with the charge +2, +1 or 0. In each charge that it held, it also relaxed any new form among the lowest two that another learned potential found from those forms and 32 or more distortions. That search had two rounds, whose starts and forms are counted together, repeats included. The second had more and other distortions, and handed up to twice as many forms to r²SCAN. HSE06 relaxed the lowest of them and further starts, with the charge +2 or +1. Each charge's lowest state was then solved again, in every functional, with a free spin and a search for lower electronic states. A charge counts only if it stays at the defect. Its periodic images are removed by this study's own solution of Komsa and Pasquarello's model, with a Gaussian charge and a fitted dipole between layers of calculated permittivity, lined up at the far atoms. As a check, HSE06 relaxed each state again in a cell of twice the area, without that search. A layer's band edges are calculated apart, in the same functional on a k-mesh, and lined up by the potential at its inner atoms. They are the bulk material's, and lack a thin layer's confinement, though a monolayer's are those of the lone sheet. A crystal's have r²SCAN's shift from spin–orbit coupling, which nothing else has, and a glass's lie in the tails of its bands. No energy has vibrations or temperature.", "known_errors": "Against 10 measured levels of dangling bonds at Si and SiC under SiO₂, HSE06 was 0.58 eV off on average (28% of the gap). That failed our check, as it did no better between like cases than predicting no change. On Si its +1/0 levels were on average 0.31 eV too low (28%), and its 0/−1 levels 0.13 eV too high (12%). On SiC those of a C adatom over a second-layer C, which may not be the measured centre, were 2.01 eV too high (62%). Against 46 measured levels of main-group defects in bulk crystals, placed in the middle of such stacks' channels, HSE06 gave a value for 43, and was 0.13 eV off on average (7% of the gap). That missed our marks, but beat predicting no change between like cases. Against 24 measured levels of transition metals placed likewise, HSE06 was 0.18 eV off on average (13% of the gap). That passed our check. Against 9 measured levels in insulators, which are less surely assigned, HSE06 gave a value for 7, and was 0.54 eV off on average (8% of the insulator's calculated gap), mostly too low. That missed our marks, but beat predicting no change between like cases. Against 36 measured valence offsets at insulators, HSE06 was 0.73 eV off on average (36% of their size), mostly too low. That missed our marks, but beat predicting no change between like cases. HSE06's isotropic hyperfine couplings were a median of 22% from 9 measured ones. That missed our marks, but beat predicting no change between like cases. A 4×4 k-mesh moved r²SCAN's formation energies of seven defects by up to 0.03 eV (about 1%) in a stack on Si that is 12 Å wide, and a Si vacancy's by 0.18 eV (about 5%) in one of 11 Å. The search for forms had one round unless the method says two, and it can miss a lower one, above all in a glass. After one round, a harder search put some charge over 0.1 eV lower in r²SCAN in 18 of 70 random defects, by 0.55 eV on average (19% of those formation energies) and up to 1.3. After two, a third round did so in 8 of 50 others, by 0.47 eV on average (23% of those formation energies) and up to 1.0. A state with fewer than two unpaired electrons had our DFT code's light search for lower electronic states, and its standard one lowered none of 180 such states. In 139 defects, VASP's r²SCAN levels on the same structures differed by 0.02 eV on average (0.8% of the first layer's HSE06 gap).", "notes": ["In HSE06 these atoms have left their sites in the clean stack, by up to 2.0 Å: in charge +2, O88. The energies and levels of such a charge include that rearrangement.", "In HSE06's charge +2 the added atom has pushed one of the stack's own over 2 Å away. The place given is the added atom's, and the trap may lie several Å from it.", "A cell of twice the area moves HSE06's energy of charge +2 by +0.35 eV, so the values aren't converged to better than that.", "None of the other charges that were tried gave HSE06 a deep level in that range. This cell can't show a shallow level."], "conventions": "Edges, levels and orbitals count from each functional's own valence edge of amorphous InGaZn₄O₇, where that layer comes nearest to the defect. A formation energy has the Fermi level there, and exchanges atoms with hcp Zn. A solid element has its r²SCAN structure, a dense k-mesh, and no spin unless it's Cr, Mn, Fe, Co or Ni. A hybrid's energy for a metal is a doubtful zero, as the program often warned there of an unstable state, and its search lowered Co and Ni by 0.1 to 0.3 eV an atom. Atoms keep their numbers in the clean stack. The near atoms' places count from the defect's centre, with z across the layers. Each is at its periodic image nearest that, so a bond may cross the cell's edge. An IAO charge is an atom's charge in our DFT code's intrinsic atomic orbitals.", "band_edges_eV": {"HSE06": {"amorphous InGaZn₄O₇": {"valence": 0.0, "conduction": 2.47}, "amorphous Al₂O₃": {"valence": -0.29, "conduction": 5.14}}, "HISS": {"amorphous InGaZn₄O₇": {"valence": 0.0, "conduction": 3.4}, "amorphous Al₂O₃": {"valence": -0.39, "conduction": 6.11}}, "TASK": {"amorphous InGaZn₄O₇": {"valence": 0.0, "conduction": 2.25}, "amorphous Al₂O₃": {"valence": -0.47, "conduction": 5.64}}, "r²SCAN": {"amorphous InGaZn₄O₇": {"valence": 0.0, "conduction": 1.32}, "amorphous Al₂O₃": {"valence": -0.32, "conduction": 4.06}}}, "lowest held charges as the Fermi level rises through the gap of amorphous InGaZn₄O₇": {"HSE06": ["+2"], "HISS": ["+2"], "TASK": ["+2"], "r²SCAN": ["+2"]}, "charge_states": [{"charge": "+2", "formation_energy_eV": {"HSE06": -5.59, "HISS": -6.98, "r²SCAN": -3.81}, "in_HSE06": {"net_spin_moment_mu_B": 0, "atoms": [{"atom": "Zn274", "bonds_angstrom": {"O88": 1.873, "O131": 1.934, "O112": 2.012, "O98": 2.048}, "bond_angles_degrees": [85.7, 92.2, 99.5, 105.3, 116.7, 137.2], "iao_charge": 1.49}, {"atom": "Ga3", "bonds_angstrom": {"O259": 1.806, "O102": 1.807, "O77": 1.858, "O140": 1.894}, "bond_angles_degrees": [100.5, 104.2, 105.7, 107.0, 116.4, 120.5], "iao_charge": 0.99, "iao_charge_in_the_clean_stack": 0.97}, {"atom": "O88", "bonds_angstrom": {"Zn274": 1.873, "Zn41": 1.948, "Zn55": 1.95, "In18": 2.223}, "bond_angles_degrees": [97.1, 99.0, 104.3, 109.4, 116.7, 130.8], "iao_charge": -1.25, "iao_charge_in_the_clean_stack": -1.2}, {"atom": "Ga11", "bonds_angstrom": {"O85": 1.773, "O200": 1.846, "O108": 1.901, "O90": 1.944}, "bond_angles_degrees": [88.6, 93.2, 98.8, 118.7, 122.5, 126.3], "iao_charge": 0.99, "iao_charge_in_the_clean_stack": 1.01}, {"atom": "O131", "bonds_angstrom": {"Zn274": 1.934, "Zn36": 1.968, "In21": 2.156, "In13": 2.191}, "bond_angles_degrees": [86.5, 91.4, 108.9, 112.0, 112.2, 143.0], "iao_charge": -1.08, "iao_charge_in_the_clean_stack": -0.94}, {"atom": "In13", "bonds_angstrom": {"O271": 2.059, "O76": 2.089, "O98": 2.17, "O131": 2.191, "O92": 2.323, "O86": 2.344}, "iao_charge": 1.01, "iao_charge_in_the_clean_stack": 1.06}, {"atom": "O112", "bonds_angstrom": {"Zn64": 1.883, "Zn46": 1.989, "Zn274": 2.012, "Zn51": 2.025}, "bond_angles_degrees": [89.9, 91.0, 97.4, 118.7, 119.3, 140.6], "iao_charge": -1.39, "iao_charge_in_the_clean_stack": -1.27}, {"atom": "In20", "bonds_angstrom": {"O135": 2.141, "O109": 2.154, "O226": 2.171, "O120": 2.239, "O240": 2.267, "O113": 2.49}, "iao_charge": 1.25, "iao_charge_in_the_clean_stack": 1.25}], "new_bonds_angstrom": {"In13–O92": 2.32, "In18–O88": 2.22, "In20–O113": 2.49, "Zn39–O107": 2.26, "Zn47–O139": 2.02, "Zn54–O111": 2.21, "O88–Zn274": 1.87, "O98–Zn274": 2.05, "O112–Zn274": 2.01, "O131–Zn274": 1.93}, "broken_bonds_angstrom": {"Ga3–O88": 4.18, "Ga11–O131": 3.25, "In13–O112": 3.32, "In20–O139": 2.99, "Zn39–O89": 2.88, "Zn41–O98": 2.93, "Zn42–O92": 2.59, "Zn47–O108": 2.68, "Zn54–O85": 3.15, "Zn64–O88": 3.27}, "largest_move_of_a_host_atom_angstrom": {"within 5 Å": 2.01, "beyond": 0.69}, "included_correction_for_periodic_images_eV": 0.08, "near_atoms_angstrom": {"Zn274": [0.0, 0.0, 0.0], "O88": [1.67, 0.18, 0.83], "O131": [-0.69, -0.02, -1.8], "O112": [-1.35, 0.17, 1.48], "O98": [-0.26, -2.02, 0.21], "In13": [-1.91, -1.73, -1.17], "Zn46": [-1.14, -1.75, 1.94], "Zn64": [-0.83, 1.88, 2.09], "O108": [1.52, 2.05, -1.48], "Zn42": [1.34, -2.53, -0.94], "O224": [2.01, -0.83, -2.1], "Zn41": [2.02, -1.38, 1.93], "O90": [0.5, 2.95, 0.97], "Ga11": [-0.01, 3.03, -0.91], "Zn36": [-2.3, 1.1, -1.99], "In18": [3.08, 0.55, -0.85], "In21": [0.78, 0.61, -3.25], "O86": [-3.36, 0.03, -0.67], "Zn51": [-3.19, 0.89, 1.05], "Zn55": [2.36, 1.57, 2.02], "O85": [-1.68, 2.78, -1.45], "O140": [0.51, -1.91, 3.22], "O92": [-0.81, -3.69, -1.77], "O76": [-3.03, -3.02, 0.03], "O271": [-3.24, -1.96, -2.72], "Ga3": [0.14, -0.69, 4.62], "O259": [-1.63, -0.33, 4.55], "O120": [-0.53, -0.18, -4.81], "O200": [0.7, 4.73, -0.98], "O102": [1.34, 0.64, 4.86], "O77": [0.21, -1.73, 6.16], "O226": [-2.22, 2.86, -5.41], "In20": [-0.89, 1.42, -6.34], "O113": [-2.68, -0.27, -6.73], "O109": [0.82, 0.48, -7.26], "O240": [0.18, 3.38, -6.72], "O135": [-1.72, 1.61, -8.3]}}, "change of HSE06's formation energy in a cell of twice the area, eV": 0.35, "higher_forms_without_the_electronic_search": {"r²SCAN": [{"eV_higher": 0.13, "net_spin_moment_mu_B": 0, "new_bonds_angstrom": {"In13–O92": 2.36, "In18–O88": 2.24, "Zn28–O91": 2.11, "O88–Zn274": 1.88, "O98–Zn274": 2.04, "O112–Zn274": 2.0, "O131–Zn274": 1.96}, "broken_bonds_angstrom": {"Ga3–O88": 4.12, "Ga11–O131": 3.12, "In13–O112": 3.27, "In20–O139": 2.8, "Zn28–O219": 2.9, "Zn33–O85": 2.61, "Zn41–O98": 2.87, "Zn42–O92": 2.59, "Zn55–O208": 2.86, "Zn64–O88": 3.7, "Zn64–O90": 3.02}}, {"eV_higher": 0.53, "net_spin_moment_mu_B": 0, "new_bonds_angstrom": {"In12–O90": 2.19, "Zn30–O271": 2.21, "Zn47–O139": 1.98, "O88–Zn274": 1.94, "O98–Zn274": 2.01, "O108–Zn274": 2.09, "O131–Zn274": 2.01}, "broken_bonds_angstrom": {"Ga3–O88": 3.14, "Ga11–O131": 3.22, "In12–O108": 2.91, "In20–O139": 3.22, "Zn33–O85": 2.64, "Zn41–O98": 2.57, "Zn47–O108": 3.16, "Zn64–O90": 2.87}}]}}], "charges_tried_and_not_held": {"HSE06": {"+1": "an electron lay in the stack's own empty states, wholly or in part"}, "r²SCAN": {"+1": "an electron lay in the stack's own empty states, wholly or in part", "0": "an electron lay in the stack's own empty states, wholly or in part"}}, "agreement_of_the_functionals": {"formation_energies_of_one_sign": "1 of 1"}, "run_times": ["r²SCAN relaxation in our DFT code, 11 runs (273 to 274 atoms): 41 to 427 s each on 16 vCPUs (AMD EPYC, AMD EPYC 9755, Intel Xeon).", "search of the defect's forms with the learned potential PET-MAD, 2 runs (274 atoms): 510 to 623 s each on 16 vCPUs (Intel Xeon).", "r²SCAN single point with a search for lower states in our DFT code, 2 runs (273 to 274 atoms): 156 to 185 s each on 16 vCPUs (AMD EPYC).", "r²SCAN rough single points on the proposed forms in our DFT code, 8 runs (274 atoms): 53 to 419 s each on 16 vCPUs (AMD EPYC, AMD EPYC 9755, Intel Xeon, Intel Xeon 6975P-C).", "relaxations with a learned potential, and not DFT, 2 runs (274 atoms): 10 to 12 s each on one shared H100.", "HSE06 relaxation in our DFT code (273 atoms): 400 s on 16 vCPUs (AMD EPYC).", "HSE06 single point with a search for lower states in our DFT code (273 atoms): 607 s on 32 vCPUs (AMD EPYC).", "HSE06 relaxation in our DFT code, 3 runs (274 to 547 atoms): 18 to 51 s each on one H100.", "HSE06 single point with a search for lower states in our DFT code (274 atoms): 44 s on one H100.", "HISS single point with a search for lower states in our DFT code (274 atoms): 60 s on one H100.", "HISS single point with a search for lower states in our DFT code (273 atoms): 625 s on 32 vCPUs (AMD EPYC).", "TASK single point with a search for lower states in our DFT code (274 atoms): 13 s on one H100.", "TASK single point with a search for lower states in our DFT code (273 atoms): 135 s on 16 vCPUs (AMD EPYC).", "r²SCAN relaxation in our DFT code (273 atoms): 14 s on one H100.", "HSE06 relaxation in our DFT code (546 atoms): 30 s on one H200."]}